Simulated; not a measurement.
{"material": "amorphous Ge₃₅Se₄₉Te₁₆", "family": "infrared chalcogenide glasses", "design": {"base": "Se", "second": "Ge", "second_percent": 35, "third": "Te", "third_percent": 16, "fourth": null, "fourth_percent": 0}, "nominal_atomic_percent": {"Ge": 35.0, "Se": 49.0, "Te": 16.0}, "method": "One cell of this glass, which learned potentials quenched from the melt and DFT then relaxed. One cell's values scatter about the glass's. The melts were cooled under a load, which was chosen to bring six trial glasses near their measured densities. So fast a quench leaves more disorder than a real glass has, and the composition may really crystallise or unmix. VASP then calculated the cells in r²SCAN+rVV10 at one k-point, without spin. A cell counts as relaxed if no force is over 0.15 eV/Å. A learned potential proposes how the ions follow a strain or a field, and directions in which it slides are pinned. That can leave one cell's modulus a fifth too high. The moduli are Voigt's averages, an upper bound. Neighbours are counted within 0.4 Å of the sum of their covalent radii but not across four-membered rings, and their means are over the atoms. The mean bond length averages each kind of bond's median. The formation energy is from the elements' crystals and molecules, whose runs had their own cutoff and k-meshes, with no correction. The electrons' responses are plain r²SCAN's. The spectrum is of independent electrons on a finer mesh, with the empty bands raised by HSE06's shift. Tauc's line is fitted where α is 100,000 to 400,000 per cm. The index is at 1550 nm, from that spectrum alone. The index leaves out the defects' absorption, below the Tauc gap or under 0.25 eV in r²SCAN. A nearly gapless cell's index can be a fifth from the others'.", "check_against_measurements": {"summary": "Against measurements on chalcogenide films and glasses, this method's mean error, and its root-mean-square error in a change, were: density 3% low and 4% (32 cases, and 1 with no value); Young's modulus 14% low and 20% (32 cases); index 7% high and 11% (18 cases); dielectric constant κ 4% high and 24% (8 cases, and 2 with no value); Tauc gap 22% low and 29% (27 cases). Over amorphous materials of all sorts, they were 1% high and 2% for 50 bond lengths, and 1% high and 13% for 53 coordination numbers. Between like materials the Tauc gap did no better than predicting no change. There were too few cases to judge dielectric constant κ. No formation energy or thermal conductivity was compared.", "properties": {"density": {"bar": "met", "least_change_taken_as_resolved": "10%"}, "Young's modulus": {"bar": "missed, with an error in a change of 20%, against a bar of 13% and 44% for predicting no change", "least_change_taken_as_resolved": "22%"}, "refractive index": {"bar": "missed, with an error in a change of 11%, against a bar of 3.5% and 22% for predicting no change", "least_change_taken_as_resolved": "13%"}, "mean bond length": {"bar": "missed, with an error in a change of 2.7% among films, against a bar of 2% and 22% for predicting no change", "least_change_taken_as_resolved": "4%"}, "mean coordination number": {"bar": "missed, with an error in a change of 13% (15% among films), against a bar of 10% and 69% for predicting no change", "least_change_taken_as_resolved": "17%"}}, "failed": {"Tauc gap, between like materials": "an error in a change of 29%, against a bar of 9% and 24% for predicting no change"}}, "atoms_in_the_cell": {"Ge": 35, "Se": 49, "Te": 16}, "density_g_per_cm3": 4.566, "youngs_modulus_gpa": 20.735, "mean_coordination": 2.72, "mean_bond_length_angstrom": 2.455, "formation_energy_ev_per_atom": -0.137, "static_dielectric_constant": 13.861, "refractive_index": 2.984, "tauc_gap_ev": 0.92, "bulk_modulus_gpa": 15.753, "shear_modulus_gpa": 8.096, "electronic_dielectric_constant": 8.386, "hse06_gap_between_levels_at_gamma_ev": 1.182, "failures": [], "structure_from_the_learned_potential": {"cubic_cell_side_angstrom": 14.495, "positions_angstrom": {"Ge": [[13.009, 3.14, 11.938], [6.15, 1.626, 7.537], [2.239, 12.298, 2.94], [13.725, 12.086, 9.731], [10.24, 10.461, 6.777], [9.564, 8.549, 14.434], [14.469, 12.268, 5.504], [6.81, 8.427, 1.323], [4.757, 3.909, 13.723], [13.453, 5.526, 9.363], [2.756, 4.779, 8.52], [4.289, 13.847, 9.678], [10.748, 1.734, 2.502], [0.393, 4.497, 5.183], [11.561, 14.156, 5.748], [11.722, 6.552, 12.482], [6.062, 12.501, 12.848], [7.275, 9.935, 4.595], [1.978, 11.284, 10.804], [13.683, 13.735, 2.115], [12.232, 0.429, 13.898], [2.785, 2.492, 7.456], [6.52, 5.175, 8.521], [4.895, 10.246, 13.208], [9.293, 3.688, 6.671], [6.127, 11.591, 3.067], [7.658, 0.556, 3.926], [13.477, 3.181, 1.124], [3.737, 1.0, 0.772], [9.914, 5.033, 9.729], [12.847, 7.609, 1.087], [0.611, 9.939, 4.72], [2.879, 4.164, 2.347], [6.218, 1.148, 0.498], [1.503, 7.196, 1.587]], "Se": [[12.96, 1.521, 3.277], [4.552, 14.166, 12.032], [11.38, 6.439, 8.527], [13.876, 6.612, 11.482], [2.712, 5.213, 4.464], [12.427, 12.365, 4.245], [9.701, 12.828, 7.002], [9.779, 2.875, 8.833], [10.633, 4.46, 11.898], [0.112, 8.248, 14.223], [0.626, 13.153, 11.362], [11.44, 11.753, 10.412], [4.564, 2.14, 5.91], [2.537, 0.922, 9.26], [3.662, 11.625, 9.174], [0.329, 10.001, 9.649], [11.716, 5.735, 0.194], [11.168, 9.173, 1.567], [12.462, 9.977, 7.304], [6.811, 2.781, 13.37], [11.899, 12.917, 0.475], [9.674, 10.106, 4.526], [6.712, 7.798, 3.607], [0.798, 2.297, 6.235], [6.938, 2.27, 2.514], [8.274, 1.492, 6.2], [2.966, 2.331, 13.458], [4.944, 4.894, 1.414], [0.641, 10.617, 2.422], [9.732, 14.163, 3.239], [10.428, 8.525, 12.199], [7.873, 6.119, 10.234], [6.301, 13.405, 4.819], [2.562, 10.076, 12.746], [1.23, 4.771, 0.759], [10.62, 2.04, 0.165], [4.579, 8.966, 0.713], [1.399, 13.915, 4.465], [7.371, 13.618, 0.06], [8.074, 6.71, 0.254], [6.023, 3.034, 9.425], [7.581, 5.28, 6.406], [2.902, 1.832, 2.818], [6.32, 13.952, 8.452], [12.098, 0.831, 11.574], [14.434, 1.186, 14.46], [8.089, 10.309, 0.595], [13.9, 6.779, 3.029], [13.642, 3.191, 9.559]], "Te": [[13.035, 8.457, 5.142], [8.801, 9.019, 8.341], [6.362, 9.096, 11.405], [11.406, 4.384, 5.37], [13.836, 13.685, 7.617], [9.792, 4.059, 3.19], [4.449, 5.805, 11.983], [4.476, 6.662, 8.044], [2.909, 8.691, 4.875], [7.685, 11.508, 11.057], [3.959, 11.262, 4.743], [10.412, 13.8, 9.387], [6.466, 9.759, 7.114], [0.765, 6.206, 7.503], [2.98, 13.017, 0.553], [2.152, 4.63, 11.036]]}}, "structure_relaxed_by_dft": {"cubic_cell_side_angstrom": 14.541, "positions_angstrom": {"Ge": [[12.975, 2.987, 11.949], [6.119, 1.677, 7.43], [2.384, 12.259, 3.07], [13.783, 12.149, 9.726], [10.23, 10.55, 6.778], [9.656, 8.529, 14.426], [14.527, 12.203, 5.644], [6.902, 8.488, 1.258], [4.646, 3.985, 13.777], [13.517, 5.313, 9.325], [2.803, 4.996, 8.392], [4.292, 13.987, 9.632], [10.91, 1.711, 2.625], [0.352, 4.592, 5.232], [11.615, 14.24, 5.724], [11.794, 6.397, 12.558], [6.072, 12.608, 12.836], [7.349, 10.166, 4.427], [2.026, 11.376, 10.783], [13.811, 13.643, 2.236], [12.294, 0.336, 14.067], [2.831, 2.64, 7.416], [6.561, 5.266, 8.507], [4.986, 10.33, 13.191], [9.321, 3.667, 6.803], [6.207, 11.745, 2.759], [7.671, 0.684, 3.849], [13.517, 3.132, 1.188], [3.786, 0.992, 0.793], [9.864, 4.996, 9.91], [12.928, 7.594, 1.12], [0.601, 9.843, 4.959], [2.791, 4.076, 2.347], [6.268, 1.263, 0.456], [1.518, 7.176, 1.671]], "Se": [[13.129, 1.431, 3.378], [4.518, 14.236, 12.015], [11.34, 6.361, 8.734], [13.924, 6.28, 11.548], [2.616, 5.251, 4.369], [12.526, 12.394, 4.271], [9.724, 12.918, 7.027], [9.599, 2.844, 8.999], [10.545, 4.366, 12.077], [0.164, 8.269, 14.344], [0.623, 13.21, 11.38], [11.503, 11.751, 10.365], [4.504, 2.116, 5.799], [2.561, 1.053, 9.238], [3.642, 11.778, 9.087], [0.365, 10.063, 9.652], [11.827, 5.669, 0.267], [11.188, 9.094, 1.609], [12.417, 9.966, 7.381], [6.71, 2.903, 13.311], [11.969, 12.882, 0.645], [9.733, 10.479, 4.474], [6.958, 7.923, 3.541], [0.755, 2.43, 6.334], [7.314, 2.432, 2.301], [8.264, 1.523, 6.188], [2.927, 2.341, 13.548], [4.858, 4.853, 1.457], [0.736, 10.558, 2.626], [9.813, 14.245, 3.4], [10.613, 8.445, 12.238], [7.82, 6.122, 10.331], [5.996, 13.677, 4.34], [2.648, 10.118, 12.686], [1.14, 4.736, 0.779], [10.686, 1.978, 0.286], [4.659, 8.962, 0.597], [1.505, 13.8, 4.673], [7.427, 13.785, 14.467], [8.11, 6.731, 0.172], [5.9, 3.119, 9.294], [7.684, 5.331, 6.424], [2.832, 1.751, 2.817], [6.321, 14.07, 8.404], [12.078, 0.642, 11.733], [14.482, 1.152, 14.537], [8.201, 10.342, 0.467], [13.946, 6.825, 3.102], [13.433, 2.929, 9.553]], "Te": [[12.948, 8.484, 5.232], [8.691, 9.055, 8.158], [6.441, 9.197, 11.364], [11.594, 4.156, 5.659], [13.953, 13.783, 7.666], [10.164, 4.105, 3.341], [4.023, 6.03, 12.301], [4.576, 6.865, 8.076], [2.575, 8.464, 5.788], [7.696, 11.633, 11.011], [4.212, 11.028, 4.386], [10.432, 13.82, 9.44], [6.488, 10.155, 6.94], [0.76, 6.449, 7.397], [2.997, 13.042, 0.613], [2.176, 4.576, 10.913]]}}, "run_times": ["melt and quench on a learned NEP in LAMMPS, and an anneal on PET-MAD-S 1.6, 6 runs (100 atoms): 960 to 1,015 s each on 4 vCPUs (AMD EPYC).", "r²SCAN+rVV10 relaxation in VASP, 6 runs (100 atoms): 441 to 1,413 s each on 16 vCPUs (AMD EPYC, Intel Xeon).", "r²SCAN response to a field in VASP, 4 runs (100 atoms): 1,812 to 2,625 s each on 16 vCPUs (AMD EPYC).", "r²SCAN+rVV10 force constants in VASP, 4 runs (100 atoms): 502 to 997 s each on 16 vCPUs (AMD EPYC, Intel Xeon).", "r²SCAN+rVV10 elastic constants in VASP, 6 runs (100 atoms): 728 to 1,623 s each on 16 vCPUs (AMD EPYC, Intel Xeon).", "HSE06 levels in VASP, 4 runs (100 atoms): 201 to 233 s each on 16 vCPUs (AMD EPYC).", "r²SCAN optical spectrum in VASP, 4 runs (100 atoms): 435 to 791 s each on 16 vCPUs (AMD EPYC)."]}